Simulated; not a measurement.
{"formula": "C12H30N2O7", "space_group": "R3", "property": "relaxed structure and formation energy", "method": {"name": "r²SCAN+rVV10", "program": "dft", "known_error": "On molecular and organic crystals with hydrogen in our tests, none with a Hubbard U, it put 14 formation energies 0.1 eV per atom below their measured enthalpies, and made volumes 5% too small, on average. Its competing phases and elements may have used any of our builds. Put on one zero, their energies agreed within 0.13 meV per atom in nine of ten, but about one magnetic run in fifty ended in another state."}, "notes": ["The hull is built from a list of measured and predicted phases of these elements, in the same method. Most of those were relaxed by a learned potential and then loosely by DFT, which in a few left the potential's cell as it was.", "The formation energy leaves out zero-point energy, which matters with so much hydrogen.", "The cohesive energy is relative to free atoms, and not to free molecules.", "An organic compound can lie far above the hull and still keep, since its bonds change only over high barriers.", "The groups are judged by their atoms' distances, and leave out bonds to metals.", "A label such as C1 counts that element's sites, in the structure's order.", "The formation energy is relative to graphite, H₂ molecules, O₂ molecules and N₂ molecules.", "Our list of phases has no other structure of this formula, so none was compared.", "In a crystal of molecules, the gap in r²SCAN+rVV10 was typically 35 to 45% narrower than by G₀W₀ in our tests."], "structure": {"cell": {"a": 11.722, "c": 9.448}, "sites": [["C", "9b", 0.0027, 0.1207, 0], ["C", "9b", 0.0532, 0.9136, 0.5681], ["C", "9b", 0.1365, 0.7024, 0.2133], ["C", "9b", 0.1752, 0.4318, 0.7634], ["H", "9b", 0.0237, 0.4776, 0.951], ["H", "9b", 0.0289, 0.7247, 0.5471], ["H", "9b", 0.052, 0.1978, 0.512], ["H", "9b", 0.074, 0.9347, 0.6805], ["H", "9b", 0.1046, 0.2017, 1.0009], ["H", "9b", 0.0854, 0.347, 0.7231], ["H", "9b", 0.1469, 0.0342, 0.8907], ["H", "9b", 0.1326, 0.0242, 0.2773], ["H", "9b", 0.1525, 0.747, 0.765], ["H", "9b", 0.1626, 0.749, 0.1087], ["O", "3a", 0, 0, 0.3682], ["O", "9b", 0.148, 0.4542, 0.904], ["O", "9b", 0.1771, 0.7963, 0.3238], ["N", "3a", 0, 0, 0.0454], ["N", "3a", 0, 0, 0.5156]], "relaxed_in": "r²SCAN+rVV10", "before_relaxation": {"source": "a measured one from the Crystallography Open Database", "space_group": "R3", "cell": {"a": 12.065, "c": 9.633}, "sites": [["C", "9b", 0.0037, 0.1193, 0], ["C", "9b", 0.0492, 0.9141, 0.5677], ["C", "9b", 0.1434, 0.7049, 0.2105], ["C", "9b", 0.1785, 0.4398, 0.762], ["H", "9b", 0.009, 0.4774, 0.9555], ["H", "9b", 0.013, 0.7284, 0.5415], ["H", "9b", 0.0595, 0.1913, 0.5209], ["H", "9b", 0.0666, 0.9284, 0.6685], ["H", "9b", 0.0937, 0.1899, 0.9977], ["H", "9b", 0.1038, 0.3628, 0.723], ["H", "9b", 0.1389, 0.0313, 0.9048], ["H", "9b", 0.141, 0.0195, 0.2681], ["H", "9b", 0.1721, 0.7494, 0.7669], ["H", "9b", 0.1733, 0.749, 0.1201], ["O", "3a", 0, 0, 0.3704], ["O", "9b", 0.1479, 0.4618, 0.9003], ["O", "9b", 0.1833, 0.7969, 0.3194], ["N", "3a", 0, 0, 0.0452], ["N", "3a", 0, 0, 0.5181]]}}, "values": {"formation_energy_eV_per_atom": -0.364, "energy_above_hull_meV_per_atom": 198, "cohesive_energy_eV_per_atom": 4.13, "band_gap_eV": 5.46, "gap_is_direct": false, "least_direct_gap_eV": 5.52, "density_g_per_cm3": 1.39, "volume_Å3_per_atom": 7.35, "magnetic_order": "none", "covalent_groups_of_non_metals_per_formula_unit": {"C6H15NO3": 1, "C6H15NO4": 1}, "dimensions_of_bonding": 0, "is_polar": true, "nearest_neighbours_Å": {"H–O": 0.98, "C–H": 1.09, "O–N": 1.39, "C–N": 1.46}, "neighbours": {"C1 and C2": "2 H at 1.09 to 1.11 Å (107 to 109° apart), 1 N at 1.46 to 1.51 Å and 1 C at 1.51 to 1.52 Å (N–C–C 113 to 116°)", "C3 and C4": "2 H at 1.09 to 1.10 Å (107 to 108° apart), 1 O at 1.42 Å and 1 C at 1.51 to 1.52 Å (O–C–C 110 to 113°)", "H1 and H8": "1 O at 0.98 to 0.99 Å, facing 1 O at 1.67 Å (O–H···O 169 to 173°)", "H2, H3, H4, H5, H6, H7, H9 and H10": "1 C at 1.09 to 1.11 Å", "O1": "1 N at 1.39 Å", "O2 and O3": "1 H at 0.98 to 0.99 Å and 1 C at 1.42 Å", "N1": "3 C at 1.46 Å", "N2": "1 O at 1.39 Å and 3 C at 1.51 Å"}, "lowest_mixture_of_other_formulas": [{"formula": "H2O", "space_group": "R-3", "share_of_atoms": 0.294, "formation_energy_eV_per_atom": -1.067, "structure_is_from": "the Materials Project"}, {"formula": "NH3·H2O", "space_group": "Pbca", "share_of_atoms": 0.275, "formation_energy_eV_per_atom": -0.675}, {"formula": "CH4", "space_group": "I-43m", "share_of_atoms": 0.245, "formation_energy_eV_per_atom": -0.258, "structure_is_from": "the Materials Project"}, {"formula": "C", "share_of_atoms": 0.186}], "energy_above_that_mixture_meV_per_atom": 198}, "measured": ["Measured at 168 K: a = 12.065 Å and c = 9.633 Å (Kemmitt et al., Acta Crystallographica E, 2002; COD 2201632). The relaxed volume is 7.4% smaller. In the measured cell, the relaxed fractional coordinates put every atom but H within 0.10 Å of its measured place, and every H within 0.23 Å. A measured place of H is often rough, above all where it was found with X-rays, which hardly see H and put it too near the atom that it is bonded to."], "notes_on_the_results": {"notes": ["DFT reaches this structure both by itself and after a learned potential has taken the relaxation's first steps. No distortion of lower symmetry was looked for, except any that an order of spins or orbitals brings, so the crystal may be unstable against one.", "Its volume ends 7% smaller than in the measured structure from which it began. The calculation leaves out thermal and zero-point expansion.", "The strongest bonds, judged by their lengths, form separate C₆H₁₅O₄N and C₆H₁₅O₃N groups, and the shortest contact between those is H–O at 1.67 Å. Between atoms other than H it is O–O at 2.65 Å.", "No moments survive from a start with parallel spins.", "The band gap is indirect, from the zone-boundary point k = (0, 1, 0.5) to a point near k = (0, 0, 0.3). The least direct gap lies at a point near k = (0.25, −0.08, 0.43). Here k is in the reciprocal axes of the conventional cell."]}, "run_times": {"relaxation_and_ground_state": ["The learned potential PET-MAD, first guess at the structure, which DFT may not use (51 atoms): 25 s on 4 vCPUs (Intel Xeon).", "r²SCAN+rVV10 single point, 2 runs (51 atoms, 3×3×3 k-mesh, spin-polarised): 9 s each on 16 vCPUs (AMD EPYC).", "r²SCAN+rVV10 relaxation, 4 runs (51 atoms): from 10 s (3×3×3 k-mesh, 6 steps) to 20 s (3×3×3 k-mesh, 11 steps) on 16 vCPUs, summing to 57 s.", "r²SCAN+rVV10 single point with band energies, 2 runs (51 atoms, 3×3×3 k-mesh): 9 s (bands at 25 k-points) and 10 s (bands at 33 k-points) on 16 vCPUs (AMD EPYC).", "Together these used 27 vCPU-minutes."]}}